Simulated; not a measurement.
{"material": "amorphous Lu₂O₃ on GaN", "family": "amorphous insulators on GaN and silicon carbide", "design": {"channel": "GaN", "host": "Lu", "guest": null, "share": 0.3, "nitrogen": 0}, "what": "one periodic stack of partly crystallised Lu₂O₃ and GaN(0001), with two interfaces", "formula": "Ga120Lu42H18N120O72", "method": "Quenched from the melt with the learned potential PET-MAD, and partly relaxed in r²SCAN with the channel's inner planes held. The barriers use this stack's line-up, HSE06 edges for the channel, and dielectric-dependent PBE0 edges for the vibrating glass. The channel is two mirrored halves, whose backs are capped with hydrogen and face each other across a gap.", "check_against_measurements": {"summary": "Barriers for holes were compared with 18 photoemission values from three groups, mostly of simple oxides on GaN. A change of insulator within one group's values was 0.63 eV off, against 1.03 eV for predicting no change, but among the metal oxides alone it was hardly better than predicting no change. Barriers for electrons failed the same check (1.6 eV off, no better than no change), and oxynitrides, the interface's own dipole and the other properties are unchecked.", "properties": {"barrier for holes": {"bar": "missed, with an error in a change of 0.63 eV, where 0.5 was allowed and predicting no change gives 1.03", "least_change_taken_as_resolved": "0.65 eV"}}, "failed": {"barrier for electrons": "an error in a change of 1.63 eV, against a bar of 0.50 and 1.60 for predicting no change"}}, "known_limit": "Against 12 measured cases on GaN and SiC, ten of this method's conduction edges were within about 0.8 eV, as often high as low. MgO's was about 3 eV too low, and that of an oxide of Al and Ti 1.5 eV too high. So a change in the barrier for electrons between insulators was no better than predicting none.", "caveats": ["By our own rule, a cell is partly crystallised if its cations' strongest Bragg peak is over half a perfect crystal's. Glassy ones have 0.15 to 0.4 of it, and some lie between.", "The hybrid's gaps of these glasses can miss those of real films by about 2 eV either way. Silica's is 9.9 eV against a measured 8.9 (Afanas'ev and Stesmans, 2000), and MgO's barriers on GaN are 2.3 eV for holes and 0.1 for electrons, against a measured 1.2 and 2.8 (Supardan and colleagues, 2019)."], "quench_ps": 13.8, "partly_crystallised": true, "strongest_bragg_peak_of_the_cations": 0.527, "barriers_ev": {"electrons": 0.783, "holes": 1.557}, "r2scan_gap_at_one_k_point_ev": 1.413, "largest_force_left_ev_angstrom": 0.104, "structure_from_learned_potential": {"lattice_angstrom": [[9.567, 5.524, 0.0], [-9.567, 5.524, 0.0], [0.0, 0.0, 45.171]], "sites_fractional": [["Ga", 0.9963, 0.5034, 0.6198], ["Ga", 0.1634, 0.8357, 0.6122], ["Ga", 0.9997, 0.0065, 0.6207], ["Ga", 0.1627, 0.3385, 0.6211], ["Ga", 0.3333, 0.6702, 0.6203], ["Ga", 0.3306, 0.1734, 0.6224], ["Ga", 0.4963, 0.5025, 0.6204], ["Ga", 0.6667, 0.8367, 0.6208], ["Ga", 0.5012, 0.0032, 0.6206], ["Ga", 0.6634, 0.3379, 0.623], ["Ga", 0.8288, 0.6672, 0.6203], ["Ga", 0.829, 0.1678, 0.6183], ["N", 0.1654, 0.6693, 0.606], ["N", 0.3314, 0.0049, 0.6075], ["N", 0.1661, 0.1721, 0.6069], ["N", 0.3291, 0.5022, 0.6063], ["N", 0.5001, 0.8364, 0.6064], ["N", 0.4965, 0.335, 0.6072], ["N", 0.664, 0.669, 0.6065], ["N", 0.8322, 0.0011, 0.606], ["N", 0.6627, 0.1722, 0.6064], ["N", 0.83, 0.5022, 0.6064], ["N", 0.9969, 0.8367, 0.6062], ["N", 0.9969, 0.3374, 0.606], ["Ga", 0.1666, 0.6648, 0.5624], ["Ga", 0.3356, 0.0032, 0.563], ["Ga", 0.1671, 0.1677, 0.5638], ["Ga", 0.3328, 0.4996, 0.5635], ["Ga", 0.5006, 0.8337, 0.5635], ["Ga", 0.5002, 0.3337, 0.5641], ["Ga", 0.6659, 0.6668, 0.5635], ["Ga", 0.8329, 0.9997, 0.5632], ["Ga", 0.6664, 0.1684, 0.5635], ["Ga", 0.8322, 0.4994, 0.5636], ["Ga", 0.9972, 0.8336, 0.5624], ["Ga", 0.0001, 0.3337, 0.5633], ["N", 0.0, 0.5, 0.5495], ["N", 0.1667, 0.8333, 0.5495], ["N", 0.0, 0.0, 0.5495], ["N", 0.1667, 0.3333, 0.5495], ["N", 0.3333, 0.6667, 0.5495], ["N", 0.3333, 0.1667, 0.5495], ["N", 0.5, 0.5, 0.5495], ["N", 0.6667, 0.8333, 0.5495], ["N", 0.5, 0.0, 0.5495], ["N", 0.6667, 0.3333, 0.5495], ["N", 0.8333, 0.6667, 0.5495], ["N", 0.8333, 0.1667, 0.5495], ["Ga", 0.0, 0.5, 0.5061], ["Ga", 0.1667, 0.8333, 0.5061], ["Ga", 0.0, 0.0, 0.5061], ["Ga", 0.1667, 0.3333, 0.5061], ["Ga", 0.3333, 0.6667, 0.5061], ["Ga", 0.3333, 0.1667, 0.5061], ["Ga", 0.5, 0.5, 0.5061], ["Ga", 0.6667, 0.8333, 0.5061], ["Ga", 0.5, 0.0, 0.5061], ["Ga", 0.6667, 0.3333, 0.5061], ["Ga", 0.8333, 0.6667, 0.5061], ["Ga", 0.8333, 0.1667, 0.5061], ["N", 0.1667, 0.6667, 0.492], ["N", 0.3333, 1.0, 0.492], ["N", 0.1667, 0.1667, 0.492], ["N", 0.3333, 0.5, 0.492], ["N", 0.5, 0.8333, 0.492], ["N", 0.5, 0.3333, 0.492], ["N", 0.6667, 0.6667, 0.492], ["N", 0.8333, 1.0, 0.492], ["N", 0.6667, 0.1667, 0.492], ["N", 0.8333, 0.5, 0.492], ["N", 0.0, 0.8333, 0.492], ["N", 1.0, 0.3333, 0.492], ["Ga", 0.1667, 0.6667, 0.4487], ["Ga", 0.3333, 1.0, 0.4487], ["Ga", 0.1667, 0.1667, 0.4487], ["Ga", 0.3333, 0.5, 0.4487], ["Ga", 0.5, 0.8333, 0.4487], ["Ga", 0.5, 0.3333, 0.4487], ["Ga", 0.6667, 0.6667, 0.4487], ["Ga", 0.8333, 1.0, 0.4487], ["Ga", 0.6667, 0.1667, 0.4487], ["Ga", 0.8333, 0.5, 0.4487], ["Ga", 0.0, 0.8333, 0.4487], ["Ga", 1.0, 0.3333, 0.4487], ["N", 0.0, 0.5, 0.4345], ["N", 0.1667, 0.8333, 0.4345], ["N", 0.0, 0.0, 0.4345], ["N", 0.1667, 0.3333, 0.4345], ["N", 0.3333, 0.6667, 0.4345], ["N", 0.3333, 0.1667, 0.4345], ["N", 0.5, 0.5, 0.4345], ["N", 0.6667, 0.8333, 0.4345], ["N", 0.5, 0.0, 0.4345], ["N", 0.6667, 0.3333, 0.4345], ["N", 0.8333, 0.6667, 0.4345], ["N", 0.8333, 0.1667, 0.4345], ["Ga", 0.0, 0.5, 0.3912], ["Ga", 0.1667, 0.8333, 0.3912], ["Ga", 0.0, 0.0, 0.3912], ["Ga", 0.1667, 0.3333, 0.3912], ["Ga", 0.3333, 0.6667, 0.3912], ["Ga", 0.3333, 0.1667, 0.3912], ["Ga", 0.5, 0.5, 0.3912], ["Ga", 0.6667, 0.8333, 0.3912], ["Ga", 0.5, 0.0, 0.3912], ["Ga", 0.6667, 0.3333, 0.3912], ["Ga", 0.8333, 0.6667, 0.3912], ["Ga", 0.8333, 0.1667, 0.3912], ["N", 0.1667, 0.6667, 0.377], ["N", 0.3333, 1.0, 0.377], ["N", 0.1667, 0.1667, 0.377], ["N", 0.3333, 0.5, 0.377], ["N", 0.5, 0.8333, 0.377], ["N", 0.5, 0.3333, 0.377], ["N", 0.6667, 0.6667, 0.377], ["N", 0.8333, 1.0, 0.377], ["N", 0.6667, 0.1667, 0.377], ["N", 0.8333, 0.5, 0.377], ["N", 0.0, 0.8333, 0.377], ["N", 1.0, 0.3333, 0.377], ["H", 0.3333, 1.0, 0.3544], ["H", 0.1667, 0.1667, 0.3544], ["H", 0.3333, 0.5, 0.3544], ["H", 0.5, 0.8333, 0.3544], ["H", 0.6667, 0.6667, 0.3544], ["H", 0.6667, 0.1667, 0.3544], ["H", 0.8333, 0.5, 0.3544], ["H", 0.0, 0.8333, 0.3544], ["H", 1.0, 0.3333, 0.3544], ["Ga", 0.0004, 0.4963, 0.9996], ["Ga", 0.1646, 0.8279, 0.9989], ["Ga", 0.0065, 0.0038, 0.0002], ["Ga", 0.1705, 0.3341, 0.9995], ["Ga", 0.3366, 0.6672, 0.0018], ["Ga", 0.3361, 0.1658, 0.0008], ["Ga", 0.5025, 0.5012, 0.9976], ["Ga", 0.6741, 0.834, 0.9996], ["Ga", 0.4998, 0.9963, 0.9994], ["Ga", 0.6674, 0.3293, 0.9979], ["Ga", 0.8337, 0.6622, 0.0017], ["Ga", 0.834, 0.1645, 0.0009], ["N", 0.1669, 0.6641, 0.0144], ["N", 0.3323, 0.9959, 0.0139], ["N", 0.1709, 0.1683, 0.0147], ["N", 0.3363, 0.4993, 0.0141], ["N", 0.5064, 0.8342, 0.0141], ["N", 0.5043, 0.3355, 0.013], ["N", 0.6666, 0.6641, 0.0142], ["N", 0.8373, 0.9996, 0.0146], ["N", 0.6659, 0.1642, 0.014], ["N", 0.8328, 0.4943, 0.0143], ["N", 0.0016, 0.8332, 0.0139], ["N", 0.0024, 0.3316, 0.014], ["Ga", 0.1663, 0.6664, 0.0574], ["Ga", 0.3332, 0.9992, 0.0571], ["Ga", 0.1671, 0.167, 0.0576], ["Ga", 0.3341, 0.4994, 0.0572], ["Ga", 0.5015, 0.8341, 0.0573], ["Ga", 0.5014, 0.3345, 0.0567], ["Ga", 0.6659, 0.666, 0.0573], ["Ga", 0.8338, 0.9997, 0.0575], ["Ga", 0.6664, 0.1667, 0.0571], ["Ga", 0.833, 0.4984, 0.0573], ["Ga", 0.0007, 0.8337, 0.0573], ["Ga", 0.0007, 0.3334, 0.0572], ["N", 0.0, 0.5, 0.0717], ["N", 0.1667, 0.8333, 0.0717], ["N", 0.0, 0.0, 0.0717], ["N", 0.1667, 0.3333, 0.0717], ["N", 0.3333, 0.6667, 0.0717], ["N", 0.3333, 0.1667, 0.0717], ["N", 0.5, 0.5, 0.0717], ["N", 0.6667, 0.8333, 0.0717], ["N", 0.5, 0.0, 0.0717], ["N", 0.6667, 0.3333, 0.0717], ["N", 0.8333, 0.6667, 0.0717], ["N", 0.8333, 0.1667, 0.0717], ["Ga", 0.0, 0.5, 0.115], ["Ga", 0.1667, 0.8333, 0.115], ["Ga", 0.0, 0.0, 0.115], ["Ga", 0.1667, 0.3333, 0.115], ["Ga", 0.3333, 0.6667, 0.115], ["Ga", 0.3333, 0.1667, 0.115], ["Ga", 0.5, 0.5, 0.115], ["Ga", 0.6667, 0.8333, 0.115], ["Ga", 0.5, 0.0, 0.115], ["Ga", 0.6667, 0.3333, 0.115], ["Ga", 0.8333, 0.6667, 0.115], ["Ga", 0.8333, 0.1667, 0.115], ["N", 0.1667, 0.6667, 0.1292], ["N", 0.3333, 1.0, 0.1292], ["N", 0.1667, 0.1667, 0.1292], ["N", 0.3333, 0.5, 0.1292], ["N", 0.5, 0.8333, 0.1292], ["N", 0.5, 0.3333, 0.1292], ["N", 0.6667, 0.6667, 0.1292], ["N", 0.8333, 1.0, 0.1292], ["N", 0.6667, 0.1667, 0.1292], ["N", 0.8333, 0.5, 0.1292], ["N", 0.0, 0.8333, 0.1292], ["N", 1.0, 0.3333, 0.1292], ["Ga", 0.1667, 0.6667, 0.1725], ["Ga", 0.3333, 1.0, 0.1725], ["Ga", 0.1667, 0.1667, 0.1725], ["Ga", 0.3333, 0.5, 0.1725], ["Ga", 0.5, 0.8333, 0.1725], ["Ga", 0.5, 0.3333, 0.1725], ["Ga", 0.6667, 0.6667, 0.1725], ["Ga", 0.8333, 1.0, 0.1725], ["Ga", 0.6667, 0.1667, 0.1725], ["Ga", 0.8333, 0.5, 0.1725], ["Ga", 0.0, 0.8333, 0.1725], ["Ga", 1.0, 0.3333, 0.1725], ["N", 0.0, 0.5, 0.1867], ["N", 0.1667, 0.8333, 0.1867], ["N", 0.0, 0.0, 0.1867], ["N", 0.1667, 0.3333, 0.1867], ["N", 0.3333, 0.6667, 0.1867], ["N", 0.3333, 0.1667, 0.1867], ["N", 0.5, 0.5, 0.1867], ["N", 0.6667, 0.8333, 0.1867], ["N", 0.5, 0.0, 0.1867], ["N", 0.6667, 0.3333, 0.1867], ["N", 0.8333, 0.6667, 0.1867], ["N", 0.8333, 0.1667, 0.1867], ["Ga", 0.0, 0.5, 0.23], ["Ga", 0.1667, 0.8333, 0.23], ["Ga", 0.0, 0.0, 0.23], ["Ga", 0.1667, 0.3333, 0.23], ["Ga", 0.3333, 0.6667, 0.23], ["Ga", 0.3333, 0.1667, 0.23], ["Ga", 0.5, 0.5, 0.23], ["Ga", 0.6667, 0.8333, 0.23], ["Ga", 0.5, 0.0, 0.23], ["Ga", 0.6667, 0.3333, 0.23], ["Ga", 0.8333, 0.6667, 0.23], ["Ga", 0.8333, 0.1667, 0.23], ["N", 0.1667, 0.6667, 0.2442], ["N", 0.3333, 1.0, 0.2442], ["N", 0.1667, 0.1667, 0.2442], ["N", 0.3333, 0.5, 0.2442], ["N", 0.5, 0.8333, 0.2442], ["N", 0.5, 0.3333, 0.2442], ["N", 0.6667, 0.6667, 0.2442], ["N", 0.8333, 1.0, 0.2442], ["N", 0.6667, 0.1667, 0.2442], ["N", 0.8333, 0.5, 0.2442], ["N", 0.0, 0.8333, 0.2442], ["N", 1.0, 0.3333, 0.2442], ["H", 0.3333, 1.0, 0.2667], ["H", 0.1667, 0.1667, 0.2667], ["H", 0.3333, 0.5, 0.2667], ["H", 0.5, 0.8333, 0.2667], ["H", 0.6667, 0.6667, 0.2667], ["H", 0.6667, 0.1667, 0.2667], ["H", 0.8333, 0.5, 0.2667], ["H", 0.0, 0.8333, 0.2667], ["H", 1.0, 0.3333, 0.2667], ["O", 0.679, 0.3219, 0.9563], ["Lu", 0.2558, 0.9465, 0.818], ["Lu", 0.2929, 0.4571, 0.8749], ["O", 0.8343, 0.1802, 0.8967], ["Lu", 0.4941, 0.2311, 0.8784], ["O", 0.5609, 0.5869, 0.7205], ["Lu", 0.6699, 0.1472, 0.9336], ["O", 0.663, 0.3683, 0.6629], ["O", 0.0098, 0.0094, 0.661], ["O", 0.0766, 0.0054, 0.7795], ["O", 0.2469, 0.7718, 0.8394], ["O", 0.395, 0.5567, 0.8334], ["O", 0.9225, 0.1861, 0.7795], ["Lu", 0.492, 0.3738, 0.6934], ["Lu", 0.5054, 0.6926, 0.9352], ["O", 0.0126, 0.0163, 0.9591], ["O", 0.3074, 0.3447, 0.7202], ["O", 0.5062, 0.0637, 0.8994], ["Lu", 0.8688, 0.8319, 0.9377], ["O", 0.8164, 0.1598, 0.6584], ["O", 0.7376, 0.7282, 0.8408], ["Lu", 0.0667, 0.8322, 0.7469], ["O", 0.2389, 0.25, 0.8404], ["Lu", 0.837, 0.504, 0.9341], ["O", 0.713, 0.3722, 0.8924], ["O", 0.3309, 0.6766, 0.6606], ["O", 0.5003, 0.9981, 0.7193], ["O", 0.8975, 0.566, 0.8484], ["O", 0.7606, 0.8901, 0.7859], ["Lu", 0.1261, 0.097, 0.8751], ["O", 0.4829, 0.5107, 0.6607], ["O", 0.2517, 0.8755, 0.7728], ["Lu", 0.0515, 0.7284, 0.8764], ["O", 0.1039, 0.4239, 0.8448], ["O", 0.6013, 0.9105, 0.8396], ["O", 0.4357, 0.2316, 0.7823], ["O", 0.4023, 0.1732, 0.7209], ["Lu", 0.3852, 0.5306, 0.751], ["O", 0.7948, 0.2681, 0.8275], ["Lu", 0.9965, 0.1772, 0.9345], ["O", 0.1661, 0.8176, 0.9578], ["O", 0.001, 0.5166, 0.6606], ["Lu", 0.187, 0.6479, 0.6946], ["O", 0.0617, 0.5034, 0.7856], ["O", 0.2402, 0.8261, 0.9015], ["O", 0.863, 0.6893, 0.9012], ["O", 0.5915, 0.3872, 0.836], ["O", 0.5992, 0.8552, 0.9013], ["O", 0.1831, 0.8267, 0.7053], ["Lu", 0.8621, 0.849, 0.6883], ["O", 0.5508, 0.5539, 0.7823], ["Lu", 0.3547, 0.0152, 0.6899], ["Lu", 0.7028, 0.5552, 0.8699], ["Lu", 0.0776, 0.2611, 0.8155], ["O", 0.0133, 0.5421, 0.9005], ["Lu", 0.7725, 0.9828, 0.8764], ["O", 0.3349, 0.6355, 0.8994], ["Lu", 0.7456, 0.061, 0.8083], ["O", 0.492, 0.5075, 0.9558], ["O", 0.4972, 0.0026, 0.6606], ["O", 0.8346, 0.6549, 0.9612], ["O", 0.9381, 0.9893, 0.901], ["O", 0.3476, 0.6792, 0.9612], ["Lu", 0.2618, 0.1845, 0.7549], ["O", 0.667, 0.4173, 0.721], ["O", 0.0708, 0.0085, 0.722], ["O", 0.3424, 0.1686, 0.9601], ["Lu", 0.1508, 0.1845, 0.6897], ["Lu", 0.8368, 0.5277, 0.6892], ["O", 0.8307, 0.1566, 0.9602], ["Lu", 0.4982, 0.6771, 0.686], ["Lu", 0.9156, 0.8688, 0.8146], ["Lu", 0.5955, 0.21, 0.7415], ["O", 0.6929, 0.8247, 0.9585], ["O", 0.9057, 0.6963, 0.7827], ["Lu", 0.8946, 0.5163, 0.8045], ["O", 0.496, 0.9993, 0.9584], ["O", 0.3262, 0.1756, 0.6639], ["Lu", 0.6701, 0.0287, 0.6905], ["O", 0.7693, 0.225, 0.7167], ["O", 0.5848, 0.0622, 0.7791], ["Lu", 0.5791, 0.7279, 0.8136], ["O", 0.8766, 0.706, 0.7205], ["O", 0.3574, 0.6766, 0.7223], ["O", 0.753, 0.3752, 0.7727], ["O", 0.6712, 0.8402, 0.6621], ["Lu", 0.2354, 0.6036, 0.8158], ["O", 0.1602, 0.279, 0.9003], ["O", 0.9998, 0.4991, 0.9587], ["Lu", 0.7125, 0.579, 0.752], ["Lu", 0.1796, 0.6481, 0.9343], ["Lu", 0.8947, 0.3698, 0.8714], ["Lu", 0.5933, 0.2265, 0.8105], ["Lu", 0.9594, 0.3212, 0.6845], ["O", 0.0005, 0.4966, 0.7162], ["Lu", 0.3399, 0.3213, 0.934], ["O", 0.1757, 0.3276, 0.9585], ["O", 0.0847, 0.9104, 0.8457], ["O", 0.8392, 0.6818, 0.6605], ["Lu", 0.9129, 0.0327, 0.7493], ["Lu", 0.4274, 0.8583, 0.8784], ["O", 0.4762, 0.4366, 0.8892], ["Lu", 0.4234, 0.8649, 0.7567], ["O", 0.758, 0.9266, 0.7166], ["O", 0.4033, 0.6979, 0.7833], ["O", 0.4355, 0.0898, 0.8399], ["O", 0.1347, 0.3306, 0.6615], ["Lu", 0.3246, 0.9968, 0.9349], ["O", 0.0127, 0.2275, 0.7204], ["O", 0.2981, 0.1317, 0.9007], ["Lu", 0.4186, 0.3843, 0.8134], ["O", 0.9238, 0.0631, 0.8361], ["O", 0.2478, 0.3482, 0.7812], ["Lu", 0.9338, 0.3483, 0.7516]]}, "structure_after_r2scan": {"lattice_angstrom": [[9.567, 5.524, 0.0], [-9.567, 5.524, 0.0], [0.0, 0.0, 45.171]], "sites_fractional": [["Ga", 0.9966, 0.5018, 0.6203], ["Ga", 0.1637, 0.8349, 0.6127], ["Ga", 0.9999, 0.0051, 0.6209], ["Ga", 0.1631, 0.337, 0.6217], ["Ga", 0.334, 0.6693, 0.6207], ["Ga", 0.3314, 0.1719, 0.6232], ["Ga", 0.4961, 0.5004, 0.6211], ["Ga", 0.6667, 0.8348, 0.6211], ["Ga", 0.5016, 0.002, 0.6209], ["Ga", 0.6637, 0.3364, 0.6235], ["Ga", 0.8293, 0.6658, 0.6205], ["Ga", 0.8288, 0.166, 0.6186], ["N", 0.1658, 0.6682, 0.6064], ["N", 0.332, 0.004, 0.6078], ["N", 0.1671, 0.1711, 0.6073], ["N", 0.3296, 0.5011, 0.6067], ["N", 0.5005, 0.8354, 0.6066], ["N", 0.4969, 0.3337, 0.6076], ["N", 0.6638, 0.667, 0.6068], ["N", 0.8322, 0.9997, 0.6062], ["N", 0.6631, 0.1711, 0.6066], ["N", 0.8305, 0.5007, 0.6067], ["N", 0.9969, 0.8355, 0.6063], ["N", 0.9974, 0.3358, 0.6064], ["Ga", 0.1667, 0.6648, 0.5626], ["Ga", 0.3356, 0.0032, 0.5632], ["Ga", 0.1674, 0.1679, 0.5641], ["Ga", 0.3328, 0.4994, 0.5638], ["Ga", 0.5007, 0.8336, 0.5637], ["Ga", 0.5002, 0.3336, 0.5644], ["Ga", 0.6657, 0.6666, 0.5638], ["Ga", 0.8328, 0.9995, 0.5634], ["Ga", 0.6664, 0.1683, 0.5638], ["Ga", 0.8321, 0.4992, 0.5639], ["Ga", 0.9973, 0.8335, 0.5627], ["Ga", 0.0002, 0.3335, 0.5635], ["N", 0.0, 0.5, 0.5495], ["N", 0.1667, 0.8333, 0.5495], ["N", 0.0, 0.0, 0.5495], ["N", 0.1667, 0.3333, 0.5495], ["N", 0.3333, 0.6667, 0.5495], ["N", 0.3333, 0.1667, 0.5495], ["N", 0.5, 0.5, 0.5495], ["N", 0.6667, 0.8333, 0.5495], ["N", 0.5, 0.0, 0.5495], ["N", 0.6667, 0.3333, 0.5495], ["N", 0.8333, 0.6667, 0.5495], ["N", 0.8333, 0.1667, 0.5495], ["Ga", 0.0, 0.5, 0.5061], ["Ga", 0.1667, 0.8333, 0.5061], ["Ga", 0.0, 0.0, 0.5061], ["Ga", 0.1667, 0.3333, 0.5061], ["Ga", 0.3333, 0.6667, 0.5061], ["Ga", 0.3333, 0.1667, 0.5061], ["Ga", 0.5, 0.5, 0.5061], ["Ga", 0.6667, 0.8333, 0.5061], ["Ga", 0.5, 0.0, 0.5061], ["Ga", 0.6667, 0.3333, 0.5061], ["Ga", 0.8333, 0.6667, 0.5061], ["Ga", 0.8333, 0.1667, 0.5061], ["N", 0.1667, 0.6667, 0.492], ["N", 0.3333, 1.0, 0.492], ["N", 0.1667, 0.1667, 0.492], ["N", 0.3333, 0.5, 0.492], ["N", 0.5, 0.8333, 0.492], ["N", 0.5, 0.3333, 0.492], ["N", 0.6667, 0.6667, 0.492], ["N", 0.8333, 1.0, 0.492], ["N", 0.6667, 0.1667, 0.492], ["N", 0.8333, 0.5, 0.492], ["N", 0.0, 0.8333, 0.492], ["N", 1.0, 0.3333, 0.492], ["Ga", 0.1667, 0.6667, 0.4487], ["Ga", 0.3333, 1.0, 0.4487], ["Ga", 0.1667, 0.1667, 0.4487], ["Ga", 0.3333, 0.5, 0.4487], ["Ga", 0.5, 0.8333, 0.4487], ["Ga", 0.5, 0.3333, 0.4487], ["Ga", 0.6667, 0.6667, 0.4487], ["Ga", 0.8333, 1.0, 0.4487], ["Ga", 0.6667, 0.1667, 0.4487], ["Ga", 0.8333, 0.5, 0.4487], ["Ga", 0.0, 0.8333, 0.4487], ["Ga", 1.0, 0.3333, 0.4487], ["N", 0.0, 0.5, 0.4345], ["N", 0.1667, 0.8333, 0.4345], ["N", 0.0, 0.0, 0.4345], ["N", 0.1667, 0.3333, 0.4345], ["N", 0.3333, 0.6667, 0.4345], ["N", 0.3333, 0.1667, 0.4345], ["N", 0.5, 0.5, 0.4345], ["N", 0.6667, 0.8333, 0.4345], ["N", 0.5, 0.0, 0.4345], ["N", 0.6667, 0.3333, 0.4345], ["N", 0.8333, 0.6667, 0.4345], ["N", 0.8333, 0.1667, 0.4345], ["Ga", 0.0, 0.5, 0.3912], ["Ga", 0.1667, 0.8333, 0.3912], ["Ga", 0.0, 0.0, 0.3912], ["Ga", 0.1667, 0.3333, 0.3912], ["Ga", 0.3333, 0.6667, 0.3912], ["Ga", 0.3333, 0.1667, 0.3912], ["Ga", 0.5, 0.5, 0.3912], ["Ga", 0.6667, 0.8333, 0.3912], ["Ga", 0.5, 0.0, 0.3912], ["Ga", 0.6667, 0.3333, 0.3912], ["Ga", 0.8333, 0.6667, 0.3912], ["Ga", 0.8333, 0.1667, 0.3912], ["N", 0.1667, 0.6667, 0.377], ["N", 0.3333, 1.0, 0.377], ["N", 0.1667, 0.1667, 0.377], ["N", 0.3333, 0.5, 0.377], ["N", 0.5, 0.8333, 0.377], ["N", 0.5, 0.3333, 0.377], ["N", 0.6667, 0.6667, 0.377], ["N", 0.8333, 1.0, 0.377], ["N", 0.6667, 0.1667, 0.377], ["N", 0.8333, 0.5, 0.377], ["N", 0.0, 0.8333, 0.377], ["N", 1.0, 0.3333, 0.377], ["H", 0.3333, 1.0, 0.3544], ["H", 0.1667, 0.1667, 0.3544], ["H", 0.3333, 0.5, 0.3544], ["H", 0.5, 0.8333, 0.3544], ["H", 0.6667, 0.6667, 0.3544], ["H", 0.6667, 0.1667, 0.3544], ["H", 0.8333, 0.5, 0.3544], ["H", 0.0, 0.8333, 0.3544], ["H", 1.0, 0.3333, 0.3544], ["Ga", 0.0014, 0.4972, 0.0002], ["Ga", 0.1662, 0.8282, 0.9996], ["Ga", 0.0049, 0.0015, 0.0005], ["Ga", 0.17, 0.3328, 1.0], ["Ga", 0.3372, 0.6668, 0.0017], ["Ga", 0.3357, 0.1645, 0.0013], ["Ga", 0.5019, 0.4999, 0.9983], ["Ga", 0.6724, 0.8325, 0.9996], ["Ga", 0.5012, 0.9977, 0.0002], ["Ga", 0.6686, 0.3306, 0.999], ["Ga", 0.8344, 0.6628, 0.002], ["Ga", 0.8342, 0.1644, 0.0015], ["N", 0.1683, 0.664, 0.0147], ["N", 0.3332, 0.9959, 0.0144], ["N", 0.17, 0.1666, 0.0149], ["N", 0.3361, 0.4987, 0.0143], ["N", 0.5061, 0.8339, 0.0142], ["N", 0.5038, 0.3345, 0.0134], ["N", 0.6668, 0.6636, 0.0143], ["N", 0.8362, 0.9981, 0.0147], ["N", 0.6672, 0.1652, 0.0145], ["N", 0.8342, 0.4956, 0.0147], ["N", 0.0024, 0.8327, 0.0142], ["N", 0.0028, 0.3317, 0.0143], ["Ga", 0.1667, 0.6665, 0.0575], ["Ga", 0.3331, 0.9992, 0.0573], ["Ga", 0.1669, 0.1668, 0.0576], ["Ga", 0.3338, 0.4994, 0.0572], ["Ga", 0.5014, 0.834, 0.0573], ["Ga", 0.5011, 0.3343, 0.0568], ["Ga", 0.6659, 0.666, 0.0573], ["Ga", 0.8335, 0.9994, 0.0575], ["Ga", 0.6665, 0.1668, 0.0574], ["Ga", 0.8332, 0.4989, 0.0575], ["Ga", 0.0008, 0.8337, 0.0573], ["Ga", 0.0008, 0.3335, 0.0573], ["N", 0.0, 0.5, 0.0717], ["N", 0.1667, 0.8333, 0.0717], ["N", 0.0, 0.0, 0.0717], ["N", 0.1667, 0.3333, 0.0717], ["N", 0.3333, 0.6667, 0.0717], ["N", 0.3333, 0.1667, 0.0717], ["N", 0.5, 0.5, 0.0717], ["N", 0.6667, 0.8333, 0.0717], ["N", 0.5, 0.0, 0.0717], ["N", 0.6667, 0.3333, 0.0717], ["N", 0.8333, 0.6667, 0.0717], ["N", 0.8333, 0.1667, 0.0717], ["Ga", 0.0, 0.5, 0.115], ["Ga", 0.1667, 0.8333, 0.115], ["Ga", 0.0, 0.0, 0.115], ["Ga", 0.1667, 0.3333, 0.115], ["Ga", 0.3333, 0.6667, 0.115], ["Ga", 0.3333, 0.1667, 0.115], ["Ga", 0.5, 0.5, 0.115], ["Ga", 0.6667, 0.8333, 0.115], ["Ga", 0.5, 0.0, 0.115], ["Ga", 0.6667, 0.3333, 0.115], ["Ga", 0.8333, 0.6667, 0.115], ["Ga", 0.8333, 0.1667, 0.115], ["N", 0.1667, 0.6667, 0.1292], ["N", 0.3333, 1.0, 0.1292], ["N", 0.1667, 0.1667, 0.1292], ["N", 0.3333, 0.5, 0.1292], ["N", 0.5, 0.8333, 0.1292], ["N", 0.5, 0.3333, 0.1292], ["N", 0.6667, 0.6667, 0.1292], ["N", 0.8333, 1.0, 0.1292], ["N", 0.6667, 0.1667, 0.1292], ["N", 0.8333, 0.5, 0.1292], ["N", 0.0, 0.8333, 0.1292], ["N", 1.0, 0.3333, 0.1292], ["Ga", 0.1667, 0.6667, 0.1725], ["Ga", 0.3333, 1.0, 0.1725], ["Ga", 0.1667, 0.1667, 0.1725], ["Ga", 0.3333, 0.5, 0.1725], ["Ga", 0.5, 0.8333, 0.1725], ["Ga", 0.5, 0.3333, 0.1725], ["Ga", 0.6667, 0.6667, 0.1725], ["Ga", 0.8333, 1.0, 0.1725], ["Ga", 0.6667, 0.1667, 0.1725], ["Ga", 0.8333, 0.5, 0.1725], ["Ga", 0.0, 0.8333, 0.1725], ["Ga", 1.0, 0.3333, 0.1725], ["N", 0.0, 0.5, 0.1867], ["N", 0.1667, 0.8333, 0.1867], ["N", 0.0, 0.0, 0.1867], ["N", 0.1667, 0.3333, 0.1867], ["N", 0.3333, 0.6667, 0.1867], ["N", 0.3333, 0.1667, 0.1867], ["N", 0.5, 0.5, 0.1867], ["N", 0.6667, 0.8333, 0.1867], ["N", 0.5, 0.0, 0.1867], ["N", 0.6667, 0.3333, 0.1867], ["N", 0.8333, 0.6667, 0.1867], ["N", 0.8333, 0.1667, 0.1867], ["Ga", 0.0, 0.5, 0.23], ["Ga", 0.1667, 0.8333, 0.23], ["Ga", 0.0, 0.0, 0.23], ["Ga", 0.1667, 0.3333, 0.23], ["Ga", 0.3333, 0.6667, 0.23], ["Ga", 0.3333, 0.1667, 0.23], ["Ga", 0.5, 0.5, 0.23], ["Ga", 0.6667, 0.8333, 0.23], ["Ga", 0.5, 0.0, 0.23], ["Ga", 0.6667, 0.3333, 0.23], ["Ga", 0.8333, 0.6667, 0.23], ["Ga", 0.8333, 0.1667, 0.23], ["N", 0.1667, 0.6667, 0.2442], ["N", 0.3333, 1.0, 0.2442], ["N", 0.1667, 0.1667, 0.2442], ["N", 0.3333, 0.5, 0.2442], ["N", 0.5, 0.8333, 0.2442], ["N", 0.5, 0.3333, 0.2442], ["N", 0.6667, 0.6667, 0.2442], ["N", 0.8333, 1.0, 0.2442], ["N", 0.6667, 0.1667, 0.2442], ["N", 0.8333, 0.5, 0.2442], ["N", 0.0, 0.8333, 0.2442], ["N", 1.0, 0.3333, 0.2442], ["H", 0.3333, 1.0, 0.2667], ["H", 0.1667, 0.1667, 0.2667], ["H", 0.3333, 0.5, 0.2667], ["H", 0.5, 0.8333, 0.2667], ["H", 0.6667, 0.6667, 0.2667], ["H", 0.6667, 0.1667, 0.2667], ["H", 0.8333, 0.5, 0.2667], ["H", 0.0, 0.8333, 0.2667], ["H", 1.0, 0.3333, 0.2667], ["O", 0.6842, 0.3273, 0.9579], ["Lu", 0.2596, 0.9488, 0.8168], ["Lu", 0.29, 0.4514, 0.8752], ["O", 0.8371, 0.179, 0.8987], ["Lu", 0.4931, 0.2187, 0.8788], ["O", 0.5578, 0.5766, 0.721], ["Lu", 0.6736, 0.1546, 0.9343], ["O", 0.663, 0.3626, 0.6636], ["O", 0.0096, 0.0058, 0.6611], ["O", 0.0733, 0.9899, 0.7792], ["O", 0.2404, 0.7638, 0.8391], ["O", 0.3922, 0.547, 0.8335], ["O", 0.9178, 0.1731, 0.7793], ["Lu", 0.4928, 0.3647, 0.6942], ["Lu", 0.5019, 0.6822, 0.9341], ["O", 0.0028, 0.0066, 0.9595], ["O", 0.308, 0.3323, 0.721], ["O", 0.5077, 0.0553, 0.9007], ["Lu", 0.8603, 0.8261, 0.9367], ["O", 0.8156, 0.1552, 0.6586], ["O", 0.736, 0.7086, 0.8391], ["Lu", 0.0636, 0.8215, 0.7472], ["O", 0.2316, 0.2436, 0.8414], ["Lu", 0.8404, 0.5054, 0.9342], ["O", 0.7095, 0.3612, 0.8943], ["O", 0.3326, 0.6734, 0.661], ["O", 0.4998, 0.9848, 0.7191], ["O", 0.8914, 0.548, 0.8484], ["O", 0.7598, 0.8761, 0.7855], ["Lu", 0.1249, 0.0898, 0.8754], ["O", 0.4821, 0.5023, 0.6615], ["O", 0.241, 0.8508, 0.7738], ["Lu", 0.052, 0.7195, 0.8749], ["O", 0.1021, 0.419, 0.846], ["O", 0.5989, 0.8942, 0.8391], ["O", 0.4034, 0.189, 0.7885], ["O", 0.4035, 0.1619, 0.7233], ["Lu", 0.3802, 0.5157, 0.7511], ["O", 0.7858, 0.2406, 0.8301], ["Lu", 0.9935, 0.171, 0.9346], ["O", 0.1735, 0.8167, 0.9588], ["O", 0.001, 0.5113, 0.6612], ["Lu", 0.1854, 0.6402, 0.6946], ["O", 0.0563, 0.4852, 0.7873], ["O", 0.2377, 0.8217, 0.9011], ["O", 0.8616, 0.6817, 0.9006], ["O", 0.5813, 0.3676, 0.8376], ["O", 0.599, 0.8477, 0.9003], ["O", 0.1859, 0.8195, 0.7069], ["Lu", 0.8635, 0.844, 0.6882], ["O", 0.5441, 0.5333, 0.7823], ["Lu", 0.3541, 0.0075, 0.6905], ["Lu", 0.6977, 0.5444, 0.8703], ["Lu", 0.0698, 0.255, 0.8161], ["O", 0.0125, 0.536, 0.9007], ["Lu", 0.772, 0.9861, 0.8764], ["O", 0.3316, 0.6305, 0.8995], ["Lu", 0.7383, 0.0437, 0.8073], ["O", 0.4888, 0.5008, 0.9567], ["O", 0.4978, 0.9994, 0.6609], ["O", 0.8389, 0.6574, 0.9616], ["O", 0.9349, 0.9851, 0.9007], ["O", 0.3492, 0.675, 0.9611], ["Lu", 0.2563, 0.1701, 0.756], ["O", 0.6683, 0.4079, 0.7222], ["O", 0.0683, 0.9996, 0.7219], ["O", 0.3397, 0.1625, 0.9607], ["Lu", 0.1506, 0.1793, 0.6901], ["Lu", 0.8364, 0.5218, 0.6895], ["O", 0.8312, 0.1571, 0.961], ["Lu", 0.4977, 0.669, 0.6863], ["Lu", 0.915, 0.8601, 0.8147], ["Lu", 0.5981, 0.1957, 0.7418], ["O", 0.6857, 0.8172, 0.9586], ["O", 0.9028, 0.6859, 0.7823], ["Lu", 0.8915, 0.5088, 0.804], ["O", 0.5012, 0.0068, 0.9596], ["O", 0.3277, 0.1711, 0.665], ["Lu", 0.6696, 0.0193, 0.6902], ["O", 0.7701, 0.2133, 0.7173], ["O", 0.5746, 0.0454, 0.7796], ["Lu", 0.5776, 0.7139, 0.8133], ["O", 0.8747, 0.6991, 0.7204], ["O", 0.3511, 0.6623, 0.7227], ["O", 0.7452, 0.3551, 0.7747], ["O", 0.6707, 0.8344, 0.6625], ["Lu", 0.2343, 0.5978, 0.8159], ["O", 0.1603, 0.2732, 0.901], ["O", 0.0028, 0.503, 0.9596], ["Lu", 0.7097, 0.5721, 0.7518], ["Lu", 0.1813, 0.6468, 0.934], ["Lu", 0.8933, 0.3624, 0.8716], ["Lu", 0.5895, 0.2107, 0.812], ["Lu", 0.959, 0.3147, 0.6847], ["O", 0.9987, 0.491, 0.717], ["Lu", 0.3381, 0.3151, 0.9343], ["O", 0.173, 0.3191, 0.9593], ["O", 0.0866, 0.9056, 0.8454], ["O", 0.8411, 0.6773, 0.6607], ["Lu", 0.9098, 0.0213, 0.7491], ["Lu", 0.4272, 0.857, 0.8769], ["O", 0.4762, 0.4354, 0.8905], ["Lu", 0.414, 0.8486, 0.7563], ["O", 0.7533, 0.9142, 0.717], ["O", 0.4021, 0.6861, 0.7832], ["O", 0.4387, 0.0656, 0.8426], ["O", 0.1364, 0.3276, 0.6622], ["Lu", 0.3271, 0.9927, 0.9352], ["O", 0.0149, 0.2227, 0.7209], ["O", 0.2987, 0.1278, 0.9013], ["Lu", 0.4109, 0.3696, 0.8144], ["O", 0.9209, 0.0523, 0.836], ["O", 0.2424, 0.3345, 0.7816], ["Lu", 0.9359, 0.3379, 0.7517]]}, "definitions": "The barrier for holes is the channel's valence edge less the insulator's, and that for electrons is the insulator's conduction edge less the channel's. By our own rule, the glass's valence edge passes over one filled level for every 20 anions, which in oxides usually puts it 0.2 to 0.7 eV under the highest, and with nitrogen can put it further. Its conduction edge passes over up to as many empty levels that are spread over fewer than ten atoms.", "run_times": ["r²SCAN and HSE06 on the channel's crystal (4 atoms): 11 s on 16 vCPUs (Intel Xeon).", "melt, quench and vibrations of the glass with PET-MAD, 6 runs (100 atoms): 776 to 1,995 s each on 4 vCPUs (AMD EPYC, Intel Xeon).", "r²SCAN relaxation of the glass in the DFT code, 6 runs (100 atoms): 135 to 831 s each on 16 vCPUs (AMD EPYC).", "levels of the glass in the DFT code, once with HSE06 and twice with dielectric-dependent PBE0, 6 runs (100 atoms): 531 to 915 s each on 16 vCPUs (AMD EPYC, Intel Xeon).", "melt and quench of the insulator on the channel with PET-MAD, 10 runs (282 atoms): 927 to 1,490 s each on 16 vCPUs (AMD EPYC, Intel Xeon).", "r²SCAN relaxation of the stack in the DFT code, 10 runs (372 atoms): 522 to 784 s each on 16 vCPUs (AMD EPYC, Intel Xeon)."]}